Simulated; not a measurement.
{"formula": "C15H12ClN3O5", "space_group": "P2_1", "property": "electric field gradients and quadrupole couplings", "method": {"name": "r²SCAN+rVV10", "program": "dft", "known_error": "In our tests on 74 crystals, 83 quadrupole couplings of various elements lay typically 10% from the measured ones, and within 25% four times in five, though small ones can be far off."}, "notes": ["The gradients are for atoms at rest. Vzz is the tensor's principal value of largest size. A coupling is the size of eQVzz/h, for the isotope's tabulated quadrupole moment Q (Stone, IAEA, INDC(NDS)-0833, 2021). A site's number counts its element's sites in the structure's order.", "Our tests had no ²H, and no ¹⁴N in a molecule. Where water or a CH₃, NH₃ or NH₄ group turns, a measured coupling is an average, and can be far smaller."], "caution": "Some of these results are doubtful; see the notes after them.", "values": {"sites": {"C1": {"Vzz_1e21_V_per_m2": 3.25, "asymmetry": 0.07}, "C2": {"Vzz_1e21_V_per_m2": 3.15, "asymmetry": 0.71}, "C3": {"Vzz_1e21_V_per_m2": 2.51, "asymmetry": 0.27}, "C4": {"Vzz_1e21_V_per_m2": 1.88, "asymmetry": 0.79}, "C5": {"Vzz_1e21_V_per_m2": 2.78, "asymmetry": 0.34}, "C6": {"Vzz_1e21_V_per_m2": 5.13, "asymmetry": 0.06}, "C7": {"Vzz_1e21_V_per_m2": -2.72, "asymmetry": 0.73}, "C8": {"Vzz_1e21_V_per_m2": -3.76, "asymmetry": 0.55}, "C9": {"Vzz_1e21_V_per_m2": 3.61, "asymmetry": 0.33}, "C10": {"Vzz_1e21_V_per_m2": -3.2, "asymmetry": 0.94}, "C11": {"Vzz_1e21_V_per_m2": 3.14, "asymmetry": 0.07}, "C12": {"Vzz_1e21_V_per_m2": 2.67, "asymmetry": 0.3}, "C13": {"Vzz_1e21_V_per_m2": 4.07, "asymmetry": 0.14}, "C14": {"Vzz_1e21_V_per_m2": 1.98, "asymmetry": 0.74}, "C15": {"Vzz_1e21_V_per_m2": 1.54, "asymmetry": 0.71}, "H1": {"Vzz_1e21_V_per_m2": 2.86, "asymmetry": 0.07, "isotope": "2H", "quadrupole_coupling_size_MHz": 0.198, "highest_NQR_line_MHz": 0.152}, "H2": {"Vzz_1e21_V_per_m2": 3.27, "asymmetry": 0.18, "isotope": "2H", "quadrupole_coupling_size_MHz": 0.226, "highest_NQR_line_MHz": 0.18}, "H3": {"Vzz_1e21_V_per_m2": 2.76, "asymmetry": 0.09, "isotope": "2H", "quadrupole_coupling_size_MHz": 0.191, "highest_NQR_line_MHz": 0.147}, "H4": {"Vzz_1e21_V_per_m2": 2.84, "asymmetry": 0.05, "isotope": "2H", "quadrupole_coupling_size_MHz": 0.196, "highest_NQR_line_MHz": 0.149}, "H5": {"Vzz_1e21_V_per_m2": 2.77, "asymmetry": 0.09, "isotope": "2H", "quadrupole_coupling_size_MHz": 0.191, "highest_NQR_line_MHz": 0.148}, "H6": {"Vzz_1e21_V_per_m2": 2.85, "asymmetry": 0.02, "isotope": "2H", "quadrupole_coupling_size_MHz": 0.197, "highest_NQR_line_MHz": 0.149}, "H7": {"Vzz_1e21_V_per_m2": 2.77, "asymmetry": 0.08, "isotope": "2H", "quadrupole_coupling_size_MHz": 0.192, "highest_NQR_line_MHz": 0.148}, "H8": {"Vzz_1e21_V_per_m2": 2.82, "asymmetry": 0.02, "isotope": "2H", "quadrupole_coupling_size_MHz": 0.195, "highest_NQR_line_MHz": 0.147}, "H9": {"Vzz_1e21_V_per_m2": 2.83, "asymmetry": 0.23, "isotope": "2H", "quadrupole_coupling_size_MHz": 0.195, "highest_NQR_line_MHz": 0.158}, "H10": {"Vzz_1e21_V_per_m2": 2.78, "asymmetry": 0.07, "isotope": "2H", "quadrupole_coupling_size_MHz": 0.192, "highest_NQR_line_MHz": 0.148}, "H11": {"Vzz_1e21_V_per_m2": 2.77, "asymmetry": 0.07, "isotope": "2H", "quadrupole_coupling_size_MHz": 0.191, "highest_NQR_line_MHz": 0.147}, "H12": {"Vzz_1e21_V_per_m2": 2.87, "asymmetry": 0.08, "isotope": "2H", "quadrupole_coupling_size_MHz": 0.199, "highest_NQR_line_MHz": 0.153}, "O1": {"Vzz_1e21_V_per_m2": -21.3, "asymmetry": 0.81, "isotope": "17O", "quadrupole_coupling_size_MHz": 13.2, "highest_NQR_line_MHz": 3.6}, "O2": {"Vzz_1e21_V_per_m2": -20.7, "asymmetry": 0.93, "isotope": "17O", "quadrupole_coupling_size_MHz": 12.8, "highest_NQR_line_MHz": 3.43}, "O3": {"Vzz_1e21_V_per_m2": -14.8, "asymmetry": 0.02, "isotope": "17O", "quadrupole_coupling_size_MHz": 9.14, "highest_NQR_line_MHz": 2.74}, "O4": {"Vzz_1e21_V_per_m2": -14.5, "asymmetry": 0.4, "isotope": "17O", "quadrupole_coupling_size_MHz": 8.98, "highest_NQR_line_MHz": 2.61}, "O5": {"Vzz_1e21_V_per_m2": 15.4, "asymmetry": 0.39, "isotope": "17O", "quadrupole_coupling_size_MHz": 9.52, "highest_NQR_line_MHz": 2.78}, "N1": {"Vzz_1e21_V_per_m2": -1.9, "asymmetry": 0.9, "isotope": "14N", "quadrupole_coupling_size_MHz": 0.937, "highest_NQR_line_MHz": 0.914}, "N2": {"Vzz_1e21_V_per_m2": -9.88, "asymmetry": 0.84, "isotope": "14N", "quadrupole_coupling_size_MHz": 4.89, "highest_NQR_line_MHz": 4.69}, "N3": {"Vzz_1e21_V_per_m2": -9.54, "asymmetry": 0.88, "isotope": "14N", "quadrupole_coupling_size_MHz": 4.71, "highest_NQR_line_MHz": 4.57}, "Cl": {"Vzz_1e21_V_per_m2": 34.4, "asymmetry": 0.13, "Vzz_axis": "towards a neighbouring C", "isotope": "35Cl", "quadrupole_coupling_size_MHz": 67.9, "highest_NQR_line_MHz": 34.0}}}, "structure": {"cell": {"a": 4.729, "b": 6.033, "c": 24.817, "beta": 94.97}, "sites": [["C", "2a", -0.0067, 0, 0.4048], ["C", "2a", 0.013, 0.7694, 0.3229], ["C", "2a", 0.0829, 0.1781, 0.4372], ["C", "2a", 0.1177, 0.958, 0.3568], ["C", "2a", 0.1564, 0.2302, 0.1899], ["C", "2a", 0.2192, 0.4264, 0.9758], ["C", "2a", 0.2255, 0.4377, 0.2154], ["C", "2a", 0.2965, 0.3141, 0.4208], ["C", "2a", 0.295, 0.1589, 0.1456], ["C", "2a", 0.3466, 0.7213, 0.9213], ["C", "2a", 0.3316, 0.0976, 0.3412], ["C", "2a", 0.4216, 0.277, 0.373], ["C", "2a", 0.4491, 0.003, 0.853], ["C", "2a", 0.4252, 0.5724, 0.1917], ["C", "2a", 0.5074, 0.7926, 0.876], ["H", "2a", -0.0111, 0.2112, 0.4747], ["H", "2a", 0.0494, 0.9135, 0.7254], ["H", "2a", -0.0049, 0.4502, 0.9631], ["H", "2a", 0.174, 0.3918, 0.5835], ["H", "2a", 0.2676, 0.2507, 0.9797], ["H", "2a", 0.243, -0.0027, 0.1288], ["H", "2a", 0.2699, 0.5137, 0.0138], ["H", "2a", 0.2982, 0.1098, 0.8708], ["H", "2a", 0.4116, 0.7068, 0.2981], ["H", "2a", 0.428, 0.07, 0.3037], ["H", "2a", 0.4139, 0.887, 0.6389], ["H", "2a", 0.4803, 0.7324, 0.2092], ["O", "2a", 0.0934, 0.4047, 0.8134], ["O", "2a", 0.1889, 0.6461, 0.753], ["O", "2a", 0.1848, 0.8415, 0.9432], ["O", "2a", 0.2248, 0.1853, 0.6751], ["O", "2a", 0.3913, 0.5085, 0.9348], ["N", "2a", 0.0518, 0.5858, 0.7913], ["N", "2a", 0.1137, 0.5003, 0.2609], ["N", "2a", 0.1969, 0.6889, 0.2886], ["Cl", "2a", 0.4159, 0.5352, 0.4614]], "relaxed_in": "r²SCAN+rVV10", "starting_structure": "a measured one from the Crystallography Open Database"}, "ground_state": {"method": "r²SCAN+rVV10", "program": "dft", "energy_above_hull_meV_per_atom": 358, "magnetic_order": "none"}, "notes_on_the_results": {"notes": ["Among the atoms of Cl, Vzz lies along 2 different directions.", "By Löwdin's projections, Cl's p orbital along the axis of Vzz holds 1.28 electrons, and the two across it 1.93 each on average. These counts move charge from anions to cations, so they compare only between sites with like neighbours, and to about 0.03 electron. In our tests such counts followed large changes of a gradient, but not always those of about 10%.", "Where the asymmetry is near 1, Vzz's sign and axis say little.", "The remaining notes are on the crystal's structure and ground state.", "In our tests on crystals of molecules, so narrow a gap in r²SCAN+rVV10 was typically 25 to 40% narrower than HSE06's, which may itself be too narrow."]}, "run_times": {"this_property": ["r²SCAN+rVV10 single point with electric field gradients (72 atoms, 60 k-points): 46 s on 16 vCPUs (Intel Xeon).", "r²SCAN+rVV10 single point (72 atoms, 60 k-points): 59 s on 16 vCPUs (Intel Xeon).", "Together these used 28 vCPU-minutes."]}}